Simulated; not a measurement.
{"formula": "BiSeCl", "space_group": "Pnma", "property": "dielectric response", "method": {"name": "r²SCAN perturbation theory for the field, and r²SCAN+rVV10 finite displacements for the vibrations, at 0 K", "program": "dft", "known_error": "In our tests of r²SCAN on salts of Pb or Bi, without spin–orbit coupling, the static permittivity was typically 17% from the measured one and up to 68% (12 crystals), and no electronic permittivity under 10 was compared with a measurement."}, "notes": ["The indices and the reflectance, at normal incidence, hold well below the gap and above the vibrations, and the polarisability is by Clausius and Mossotti's relation. A single permittivity is a mean over directions, and the single index and the reflectance follow from the mean electronic permittivity. The principal indices are listed lowest first, and the birefringence is their spread.", "Tensors have x along a and y in the plane of a and b, and a Born tensor is that of the atom at its site's listed position, with a row for each direction of the field.", "The listed frequencies are harmonic, at Γ and transverse, with each degenerate set given once. Stability away from Γ wasn't calculated.", "The remaining notes are on the crystal's structure and ground state.", "Without spin–orbit coupling, the gap in r²SCAN+rVV10 of a compound of Pb, Bi or Po can be far wider than the real one, as it is in PbTe and Bi₂Te₃.", "With spin–orbit coupling a gap in r²SCAN+rVV10 is usually too narrow, so it needn't be nearer the real one than the gap without."], "structure": {"cell": {"a": 8.21, "b": 4.203, "c": 9.238}, "sites": [["Bi", "4c", 0.1891, 0.25, 0.0913], ["Se", "4c", 0.0291, 0.25, 0.83], ["Cl", "4c", 0.148, 0.25, 0.4324]], "relaxed_in": "r²SCAN+rVV10", "starting_structure": "a calculated one from the Materials Project"}, "values": {"static_permittivity": 34.0, "electronic_permittivity": 8.02, "ionic_permittivity": 26.0, "refractive_index": 2.83, "principal_refractive_indices": [2.652, 2.691, 3.126], "birefringence": 0.474, "reflectance_below_the_gap": 0.228, "electronic_polarisability_Å3_per_formula_unit": 13.3, "static_permittivity_tensor": [[18.2, 0, 0], [0, 66.8, 0], [0, 0, 17.0]], "electronic_permittivity_tensor": [[7.03, 0, 0], [0, 9.77, 0], [0, 0, 7.24]], "born_charges_e": [{"site": "Bi", "mean": 4.36, "tensor": [[3.45, 0, 0.55], [0, 5.89, 0], [0.1, 0, 3.73]]}, {"site": "Se", "mean": -2.0, "tensor": [[-1.7, 0, -0.22], [0, -2.87, 0], [0.07, 0, -1.44]]}, {"site": "Cl", "mean": -2.36, "tensor": [[-1.75, 0, -1.14], [0, -3.03, 0], [-0.54, 0, -2.29]]}], "infrared_active_frequencies_cm-1": [30, 56, 75, 109, 115, 135, 147, 166, 175, 183, 187, 216], "permittivity_that_each_adds": [0.81, 1.49, 19.0, 0.35, 0.3, 1.82, 2.0, 0.07, 0.07, 0.02, 0.07, 0.03], "other_optical_frequencies_cm-1": [28, 43, 45, 48, 65, 77, 90, 96, 122, 137, 140, 143, 163, 171, 172, 174, 175, 177, 185, 188, 198], "highest_polar_longitudinal_frequency_cm-1": 219}, "ground_state": {"method": "r²SCAN+rVV10", "program": "dft", "energy_above_hull_meV_per_atom": 0, "magnetic_order": "none"}, "notes_on_the_results": {"notes": ["Of the 26.0 that the ions add to the mean permittivity, 19.0 comes from the vibration at 75 cm⁻¹ (kinetic energy 37% Cl, 34% Bi and 29% Se). The lowest vibration that adds 0.1 or more is at 30 cm⁻¹ (70% Bi and 24% Se), and adds 0.81. The polar vibrations' mean frequency, weighted by what each adds and taken over inverse squares, is 72 cm⁻¹.", "The lowest optical vibration's kinetic energy is 84% Bi and 14% Se, and the highest one's 42% Cl, 42% Se and 16% Bi.", "The structure's symmetry forbids piezoelectricity."]}, "run_times": {"this_property": ["r²SCAN+rVV10 finite-difference Γ-point phonons with their ground state (12 atoms, 60 k-points): 65 s on 16 vCPUs (AMD EPYC).", "r²SCAN DFPT permittivity and Born charges with their ground state (12 atoms, 60 k-points, further k-points of its own for the field's response): 29 s on 16 vCPUs (AMD EPYC).", "Together these used 25 vCPU-minutes."]}}